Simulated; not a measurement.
{"formula": "Ca3RhSn3", "space_group": "C2/m", "property": "Mössbauer parameters", "of": {"nucleus": "119Sn"}, "method": {"name": "r²SCAN", "program": "dft", "known_error": "In our tests its isomer shifts missed 27 measured ones by 0.12 mm/s on average, and its splittings were typically a quarter off, and too large for tin(II)."}, "notes": ["The parameters are for atoms at rest. Velocities are for the γ ray of 23.87 keV. The splitting has the sign of eQVzz, for the excited level's tabulated quadrupole moment Q of −132 mb (Stone, IAEA, INDC(NDS)-0833, 2021). A site's number counts its element's sites in the structure's order.", "The isomer shift is against CaSnO₃ or SnO₂, from the density at the nucleus by a straight line that is fitted to the measured shifts of 27 sites. How well it ranks similar crystals hasn't been tested.", "Spin–orbit coupling is left out, which can move the gradients at and beside Sn. In our tests it moved some heavy elements' by next to nothing, and Bi's in Bi₂Se₃ by over half."], "structure": {"cell": {"a": 11.281, "b": 4.629, "c": 15.22, "beta": 109.41}, "sites": [["Ca", "4i", 0.0233, 0, 0.385], ["Ca", "4i", 0.0976, 0, 0.9185], ["Ca", "4i", 0.2411, 0, 0.2372], ["Rh", "4i", 0.2575, 0, 0.6056], ["Sn", "4i", 0.3461, 0, 0.4601], ["Sn", "4i", 0.3834, 0, 0.9223], ["Sn", "4i", 0.4639, 0, 0.7586]], "relaxed_in": "r²SCAN", "starting_structure": "a calculated one from the Alexandria database"}, "values": {"sites": {"Sn1": {"isomer_shift_mm_per_s": 1.9, "quadrupole_splitting_mm_per_s": 1.41, "Vzz_1e21_V_per_m2": -15.6, "asymmetry": 0.76, "Vzz_axis": "along b"}, "Sn2": {"isomer_shift_mm_per_s": 1.98, "quadrupole_splitting_mm_per_s": -1.2, "Vzz_1e21_V_per_m2": 13.2, "asymmetry": 0.78, "Vzz_axis": "at 27° to its shortest bond (to Sn)"}, "Sn3": {"isomer_shift_mm_per_s": 1.9, "quadrupole_splitting_mm_per_s": -1.48, "Vzz_1e21_V_per_m2": 17.6, "asymmetry": 0.27, "Vzz_axis": "towards a neighbouring Sn"}}, "mean_isomer_shift_mm_per_s": 1.93}, "ground_state": {"method": "r²SCAN", "program": "dft", "energy_above_hull_meV_per_atom": 2, "magnetic_order": "none"}, "notes_on_the_results": {"notes": ["By Löwdin's projections, Sn1's valence shell holds 1.43 s and 2.89 p electrons, of which the p orbital along the axis of Vzz holds 1.05 electrons, and the two across it 0.92 each on average; Sn2's valence shell holds 1.42 s and 3.19 p electrons, of which the p orbital along the axis of Vzz holds 0.88 electrons, and the two across it 1.15 each on average; Sn3's valence shell holds 1.42 s and 3.25 p electrons, of which the p orbital along the axis of Vzz holds 0.88 electrons, and the two across it 1.18 each on average. These counts move charge from anions to cations, so they compare only between sites with like neighbours, and to about 0.03 electron. In our tests such counts followed large changes of a gradient, but not always those of about 10%. In a few test crystals an s electron was worth about +3.6 mm/s of shift, and a p electron −0.4."]}, "run_times": {"this_property": ["r²SCAN single point with electric field gradients, 2 runs (14 atoms): 19 s (288 k-points) and 25 s (540 k-points) on 16 vCPUs (AMD EPYC).", "r²SCAN single point (14 atoms, 288 k-points): 23 s on 16 vCPUs (AMD EPYC).", "Together these used 18 vCPU-minutes."]}}